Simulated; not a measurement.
{"formula": "Bi2Ga2Al2O9", "space_group": "Pbam", "property": "orbital make-up of the electronic states", "method": {"name": "r²SCAN, with Löwdin's projections of the states", "program": "our DFT code", "known_error": "In our tests on 61 crystals, our DFT code and VASP agreed within 0.05 eV on a centre and 1 point on a share nine times in ten, but another choice of orbitals often changes a share by 10 to 60% of itself, and typically moves a centre by 0.1 eV, or by 0.3 for an early metal's d and 0.7 for a metal's p."}, "notes": ["Our DFT code projects the states on free atoms' orbitals, made orthogonal by Löwdin's method, and our own script averages over energy, so counts and shares are approximate.", "A shell's centre is the mean energy of the middle 80% of its filled states, over all its element's atoms, and its marks are the means around their 10% and 90% points. Its count includes its share of the bonds, so a formally empty shell has one too.", "What a shell has below the lowest energy that is counted, as in the 2s bands of N, O and F, is left out, so its count can be short.", "Energies are from the valence-band top, and states are counted down to −12 eV, or −17 for Bi 6s and Ga 4s. A shell may have gaps between its marks, so its centre is a mean and needn't be a level. Weight in a distant band can pull a mark far out, and the centre too.", "The shares of the highest filled and the lowest empty state are means over any states that are degenerate with them. Those within 0.3 eV can differ, since a flatter band nearby can outweigh that state.", "The rest of the states lies in shells that aren't named, such as most elements' outer s, or in no orbital, as between the atoms.", "These states are calculated without spin–orbit coupling, which would split Bi 6p.", "The remaining notes are on the crystal's structure and ground state.", "With spin–orbit coupling a gap in r²SCAN is usually too narrow, so it needn't be nearer the real one than the gap without."], "values": {"filled_shells": {"Bi 6s": {"electrons_per_atom": 1.7, "centre_eV": -7.86, "lower_mark_eV": -9.6, "upper_mark_eV": -0.9}, "Bi 6p": {"electrons_per_atom": 1.4, "centre_eV": -3.2, "lower_mark_eV": -5.0, "upper_mark_eV": -1.0}, "Ga 4s": {"electrons_per_atom": 0.5, "centre_eV": -5.77, "lower_mark_eV": -6.4, "upper_mark_eV": -3.8}, "Ga 4p": {"electrons_per_atom": 0.7, "centre_eV": -3.69, "lower_mark_eV": -5.3, "upper_mark_eV": -1.9}, "Al 3p": {"electrons_per_atom": 0.7, "centre_eV": -3.17, "lower_mark_eV": -5.5, "upper_mark_eV": -1.2}, "O 2p": {"electrons_per_atom": 5.1, "centre_eV": -2.36, "lower_mark_eV": -5.3, "upper_mark_eV": -0.6}}, "shares_within_0.3_eV_of_the_valence_band_top_percent": {"O 2p": 84, "Bi 6s": 8, "Bi 6p": 5, "the rest": 2}, "shares_within_0.3_eV_of_the_conduction_band_bottom_percent": {"Bi 6p": 64, "O 2p": 13, "Al 3p": 3, "Ga 4p": 3, "the rest": 16}, "shares_of_the_highest_filled_state_percent": {"O 2p": 80, "Bi 6s": 11, "Bi 6p": 6, "the rest": 2}, "shares_of_the_lowest_empty_state_percent": {"Bi 6p": 65, "O 2p": 11, "Ga 4p": 3, "Al 3p": 3, "the rest": 18}}, "structure": {"cell": {"a": 7.843, "b": 8.255, "c": 5.833}, "sites": [["Bi", "4g", 0.1766, 0.3276, 0], ["Ga", "4e", 0, 0, 0.2614], ["Al", "4h", 0.1455, 0.6591, 0.5], ["O", "2d", 0, 0.5, 0.5], ["O", "4g", 0.1489, 0.0646, 0], ["O", "4h", 0.142, 0.0887, 0.5], ["O", "8i", 0.1272, 0.7863, 0.251]], "relaxed_in": "r²SCAN", "starting_structure": "a calculated one from the Alexandria database"}, "ground_state": {"method": "r²SCAN", "program": "our DFT code", "energy_above_hull_meV_per_atom": 13, "magnetic_order": "none"}, "notes_on_the_results": {"notes": ["The remaining notes are on the crystal's structure and ground state.", "The crystal lies 13 meV per atom above another structure of this formula, one from the Materials Project in space group Pbam too but with its atoms arranged differently.", "Without spin–orbit coupling, a wide gap in r²SCAN of an oxide of Bi is typically within about 10% of the measured edge of absorption."]}, "run_times": {"this_property": ["Our DFT code, r²SCAN single point with density of states (30 atoms, 60 k-points, 490-point k-mesh for the density of states): 39 s on 16 vCPUs (AMD EPYC)."]}}